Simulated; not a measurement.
{"formula": "LaPdBi2", "space_group": "P4/nmm", "property": "Bader charges", "method": {"name": "r²SCAN+rVV10, with Bader's analysis of the density", "program": "our DFT code", "known_error": "In our tests on over 100 crystals, our DFT code's and VASP's mean charges of an element differed by 0.01 e in the median, and by about 0.3 e at most, in perchlorates, where our DFT code's match a calculation with all the electrons."}, "notes": ["Sites are numbered by element in the order of the structure's list, and are given only where an element's atoms differ by 0.05 e or more.", "A Bader charge is not an oxidation state: in a salt it's usually smaller, and in an alloy it also counts how the atoms share the space.", "Our own script averages the atoms' charges, and gives any maximum of the density on a bond between two like atoms of a non-metal or metalloid to those atoms.", "Electrons between the atoms, as in an electride, count as an atom's unless the density has a maximum there.", "The values leave out spin–orbit coupling."], "values": {"mean_charges_e": {"La": 1.49, "Pd": -0.64, "Bi": -0.43}, "charges_of_unlike_sites_e": {"Bi1": -0.55, "Bi2": -0.31}, "mean_basin_volumes_Å3": {"La": 23.1, "Pd": 20.4, "Bi": 32.4}}, "structure": {"origin_choice": 2, "cell": {"a": 4.667, "c": 9.945}, "sites": [["La", "2c", 0.25, 0.25, 0.2356], ["Pd", "2a", 0.75, 0.25, 0], ["Bi", "2b", 0.75, 0.25, 0.5], ["Bi", "2c", 0.25, 0.25, 0.8461]], "relaxed_in": "r²SCAN+rVV10", "starting_structure": "a calculated one from the Alexandria database"}, "ground_state": {"method": "r²SCAN+rVV10", "program": "our DFT code", "energy_above_hull_meV_per_atom": 4, "magnetic_order": "none"}, "run_times": {"this_property": ["Our DFT code, r²SCAN+rVV10 single point with Bader charges (8 atoms, 432 k-points): 35 s on 4 vCPUs (AMD EPYC)."]}}